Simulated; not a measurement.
{"formula": "Gd2US5", "space_group": "Pnma", "property": "effective masses", "method": {"name": "r²SCAN without spin–orbit coupling or phonons, as the bare bands' conductivity masses, averaged over each edge's carriers at 300 K", "program": "The DFT code and BoltzTraP2 26.3.1", "known_error": "We have no test on magnets or on f bands, whose masses depend strongly on the functional."}, "notes": ["A carrier's mass is the harmonic mean over directions.", "The distance to the next band is the least at one k-point, among the states within 0.1 eV of the edge.", "A density-of-states mass is that of one band with both spins which would hold as many carriers.", "The moments are held in their order, which a real crystal may have lost at 300 K. Another order, even of nearly the same energy, can halve or double a heavy mass.", "In reality an actinide's 5f bands are much changed by spin–orbit coupling and by correlation, which are left out, so the figures for any edge that is made of them are only a rough guide.", "The remaining notes are on the crystal's structure and ground state.", "A partly filled 5f shell has several states in r²SCAN, and a calculation can end in one that is up to 0.1 eV per atom above the lowest, with another gap and another ranking of the magnetic orders.", "The ground state's moments on uranium are the spins alone, without the orbital moments that spin–orbit coupling brings. The real moments on uranium, and their order, may be quite different, or they may vanish.", "r²SCAN puts the filled 5f levels of uranium too high and the empty ones too low, so the real gap may be much wider than r²SCAN's.", "With spin–orbit coupling a gap in r²SCAN is usually too narrow, so it needn't be nearer the real one than the gap without.", "r²SCAN can choose the wrong magnetic order, or give one to a crystal that really has none."], "caution": "Some of these results are doubtful; see the notes after them.", "values": {"electron_mass_mₑ": 1.1, "electron_masses_by_direction_mₑ": {"along b": 0.89, "along a": 1.1, "along c": 1.5}, "electron_density_of_states_mass_mₑ": 0.65, "effective_density_of_conduction_states_at_300_K_per_cm3": 1.3e+19, "conduction_bottom_at": "Γ", "distance_to_the_next_conduction_band_of_its_spin_eV": 0.09, "distance_to_the_conduction_bottom_of_the_other_spin_eV": 0.38, "hole_mass_mₑ": 2.7, "hole_masses_by_direction_mₑ": {"along b": 1.1, "along c": 6.8, "along a": 22}, "hole_density_of_states_mass_mₑ": 2.2, "effective_density_of_valence_states_at_300_K_per_cm3": 8.5e+19, "valence_top_at": "Γ", "distance_to_the_next_valence_band_of_its_spin_eV": 0.0, "distance_to_the_valence_top_of_the_other_spin_eV": 1.13}, "structure": {"cell": {"a": 11.763, "b": 8.013, "c": 7.449}, "sites": [["Gd", "8d", 0.1784, 0.0011, 0.0153], ["U", "4c", 0.489, 0.25, 0.0768], ["S", "4c", 0.2164, 0.25, 0.2973], ["S", "4c", 0.3149, 0.25, 0.8264], ["S", "4c", 0.4996, 0.25, 0.4604], ["S", "8d", 0.0998, 0.0436, 0.6601]], "relaxed_in": "r²SCAN", "starting_structure": "a calculated one from the Materials Project"}, "ground_state": {"method": "r²SCAN", "program": "dft", "energy_above_hull_meV_per_atom": 0, "magnetic_order": "ferrimagnetic", "kind_of_order_is_decided_in_this_method": false}, "notes_on_the_results": {"notes": ["Spin–orbit coupling, which is left out, takes much of r²SCAN's gap, so the real masses may be far from these, and even several times lighter.", "The gap of these bands, 0.25 eV, is well under HSE06's, 1.61, so their edges may be other states than the real ones, or have other shapes.", "The remaining notes are on the crystal's structure and ground state.", "The magnetic order is undecided, since the lowest states are too close to rank with confidence.", "The gap depends on the order: in r²SCAN and on the same k-points, another state, with opposed spins and no net moment, has a gap that is 0.13 eV wider."]}, "run_times": {"this_property": ["r²SCAN single point with band energies, 5 runs (32 atoms, 64 k-points, spin-polarised): from 1.9 min (bands at 24 k-points) to 12 min (bands at 320 k-points) on 16 vCPUs (AMD EPYC), summing to 27 min.", "BoltzTraP2, band interpolation and Boltzmann transport (32 atoms, 15 bands, 211 irreducible k-points): 4 s on 4 vCPUs (Intel Xeon).", "Together these used 7.2 vCPU-hours."]}}